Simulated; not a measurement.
{"formula": "Sm3MnGaS7", "space_group": "P6_3", "property": "infrared spectrum", "method": {"name": "r²SCAN, from the harmonic vibrations at Γ and the Born charges, with those charges from Berry phases, and with the electronic permittivity in HSE06", "program": "our DFT code", "known_error": "In our tests of r²SCAN on 200 measured infrared and Raman lines of 41 crystals, half of the frequencies were within 1.6% and nine in ten within 7%, soft ones worst, but no intensity was compared with a measurement; none of those tests used our PAW files with 4f in the core or was on a magnet."}, "notes": ["By symmetry, the optical modes are 12E2, seen in Raman spectra alone; 11A + 11E1, seen in both Raman and infrared spectra; and 12B, seen in neither.", "Only a few kinds of bond are examined in naming a mode's motion, so it may also stretch others.", "The lines are at their harmonic, transverse frequencies. Stability away from Γ wasn't calculated. Intensities are areas, averaged over directions and for a mole of the formula as it's written. A relative one has the largest as 100, and is null where symmetry forbids the line. Brackets give the direction of the field that is absorbed. Only the main shares of the kinetic energy are given.", "The remaining notes are on the crystal's structure and ground state.", "Sm is calculated as trivalent, with its 4f electrons held in the core, so their moment and levels are left out. Its PAW file is pslibrary's, regenerated with an added f projector that was set by agreement with VASP.", "Sm's empty 4f level may really lie below the conduction band, and narrow the gap.", "r²SCAN can choose the wrong magnetic order, or give one to a crystal that really has none."], "caution": "Some of these results are doubtful; see the notes after them.", "structure": {"cell": {"a": 9.863, "c": 6.159}, "sites": [["Sm", "6c", 0.1511, 0.3781, 0], ["Mn", "2a", 0, 0, 0.31], ["Ga", "2b", "1/3", "2/3", 0.4223], ["S", "2b", "1/3", "2/3", 0.7868], ["S", "6c", 0.1, 0.2398, 0.5751], ["S", "6c", 0.0928, 0.5728, 0.2692]], "relaxed_in": "r²SCAN", "starting_structure": "a calculated one from the Materials Project"}, "values": {"infrared_active_lines": 22, "strongest_line_cm-1": 204, "its_intensity_km_per_mol": 1268, "total_intensity_km_per_mol": 5647, "highest_polar_longitudinal_frequency_cm-1": 398, "lines": [{"frequency_cm-1": 49, "symmetry": "A (∥ c)", "relative_intensity": 0, "raman_active": true, "kinetic_energy": "Sm 86%"}, {"frequency_cm-1": 74, "symmetry": "E2", "relative_intensity": null, "raman_active": true, "kinetic_energy": "Sm 87%"}, {"frequency_cm-1": 74, "symmetry": "B", "relative_intensity": null, "raman_active": false, "kinetic_energy": "Sm 93%"}, {"frequency_cm-1": 78, "symmetry": "E1 (⊥ c)", "relative_intensity": 0, "raman_active": true, "kinetic_energy": "Sm 91%"}, {"frequency_cm-1": 83, "symmetry": "E2", "relative_intensity": null, "raman_active": true, "kinetic_energy": "Sm 74%"}, {"frequency_cm-1": 84, "symmetry": "B", "relative_intensity": null, "raman_active": false, "kinetic_energy": "Sm 69%, Ga 17%"}, {"frequency_cm-1": 88, "symmetry": "E1 (⊥ c)", "relative_intensity": 1, "raman_active": true, "kinetic_energy": "Sm 72%, Mn 17%"}, {"frequency_cm-1": 91, "symmetry": "A (∥ c)", "relative_intensity": 0, "raman_active": true, "kinetic_energy": "Mn 65%, S 20%"}, {"frequency_cm-1": 96, "symmetry": "E2", "relative_intensity": null, "raman_active": true, "kinetic_energy": "Sm 76%"}, {"frequency_cm-1": 112, "symmetry": "E1 (⊥ c)", "relative_intensity": 6, "raman_active": true, "kinetic_energy": "Ga 48%, S 28%"}, {"frequency_cm-1": 115, "symmetry": "E2", "relative_intensity": null, "raman_active": true, "kinetic_energy": "Ga 41%, S 24%, Mn 23%"}, {"frequency_cm-1": 128, "symmetry": "E2", "relative_intensity": null, "raman_active": true, "kinetic_energy": "Mn 54%, Sm 25%"}, {"frequency_cm-1": 130, "symmetry": "B", "relative_intensity": null, "raman_active": false, "kinetic_energy": "Sm 92%"}, {"frequency_cm-1": 138, "symmetry": "E1 (⊥ c)", "relative_intensity": 22, "raman_active": true, "kinetic_energy": "Sm 39%, S 33%, Mn 25%"}, {"frequency_cm-1": 146, "symmetry": "A (∥ c)", "relative_intensity": 1, "raman_active": true, "kinetic_energy": "Ga 35%, S 31%, Sm 29%"}, {"frequency_cm-1": 154, "symmetry": "A (∥ c)", "relative_intensity": 43, "raman_active": true, "kinetic_energy": "Sm 62%, S 25%"}, {"frequency_cm-1": 163, "symmetry": "B", "relative_intensity": null, "raman_active": false, "kinetic_energy": "Ga 31%, Mn 31%, S 24%"}, {"frequency_cm-1": 171, "symmetry": "A (∥ c)", "relative_intensity": 44, "raman_active": true, "kinetic_energy": "S 54%, Sm 34%", "motion": "stretches Mn–S"}, {"frequency_cm-1": 180, "symmetry": "B", "relative_intensity": null, "raman_active": false, "kinetic_energy": "S 43%, Mn 31%"}, {"frequency_cm-1": 183, "symmetry": "E1 (⊥ c)", "relative_intensity": 52, "raman_active": true, "kinetic_energy": "S 90%"}, {"frequency_cm-1": 186, "symmetry": "B", "relative_intensity": null, "raman_active": false, "kinetic_energy": "S 73%"}, {"frequency_cm-1": 194, "symmetry": "E2", "relative_intensity": null, "raman_active": true, "kinetic_energy": "S 88%"}, {"frequency_cm-1": 197, "symmetry": "A (∥ c)", "relative_intensity": 12, "raman_active": true, "kinetic_energy": "S 85%", "motion": "turns GaS₄ groups"}, {"frequency_cm-1": 204, "symmetry": "E1 (⊥ c)", "relative_intensity": 100, "raman_active": true, "kinetic_energy": "S 71%, Mn 20%"}, {"frequency_cm-1": 205, "symmetry": "E2", "relative_intensity": null, "raman_active": true, "kinetic_energy": "S 88%"}, {"frequency_cm-1": 217, "symmetry": "A (∥ c)", "relative_intensity": 3, "raman_active": true, "kinetic_energy": "S 89%"}, {"frequency_cm-1": 224, "symmetry": "E1 (⊥ c)", "relative_intensity": 38, "raman_active": true, "kinetic_energy": "S 88%"}, {"frequency_cm-1": 228, "symmetry": "E2", "relative_intensity": null, "raman_active": true, "kinetic_energy": "S 95%"}, {"frequency_cm-1": 237, "symmetry": "E2", "relative_intensity": null, "raman_active": true, "kinetic_energy": "S 94%"}, {"frequency_cm-1": 237, "symmetry": "E1 (⊥ c)", "relative_intensity": 0, "raman_active": true, "kinetic_energy": "S 91%"}, {"frequency_cm-1": 239, "symmetry": "B", "relative_intensity": null, "raman_active": false, "kinetic_energy": "S 97%"}, {"frequency_cm-1": 241, "symmetry": "A (∥ c)", "relative_intensity": 25, "raman_active": true, "kinetic_energy": "S 81%, Ga 17%", "motion": "bends GaS₄ groups"}, {"frequency_cm-1": 254, "symmetry": "B", "relative_intensity": null, "raman_active": false, "kinetic_energy": "S 85%"}, {"frequency_cm-1": 254, "symmetry": "E1 (⊥ c)", "relative_intensity": 46, "raman_active": true, "kinetic_energy": "S 90%"}, {"frequency_cm-1": 256, "symmetry": "E2", "relative_intensity": null, "raman_active": true, "kinetic_energy": "S 93%"}, {"frequency_cm-1": 266, "symmetry": "B", "relative_intensity": null, "raman_active": false, "kinetic_energy": "S 86%", "motion": "stretches Mn–S"}, {"frequency_cm-1": 276, "symmetry": "E2", "relative_intensity": null, "raman_active": true, "kinetic_energy": "S 98%"}, {"frequency_cm-1": 279, "symmetry": "A (∥ c)", "relative_intensity": 6, "raman_active": true, "kinetic_energy": "S 96%", "motion": "stretches Mn–S"}, {"frequency_cm-1": 285, "symmetry": "B", "relative_intensity": null, "raman_active": false, "kinetic_energy": "S 95%"}, {"frequency_cm-1": 293, "symmetry": "E1 (⊥ c)", "relative_intensity": 0, "raman_active": true, "kinetic_energy": "S 90%"}, {"frequency_cm-1": 344, "symmetry": "E1 (⊥ c)", "relative_intensity": 25, "raman_active": true, "kinetic_energy": "S 78%, Ga 22%", "motion": "stretches Ga–S antisymmetrically"}, {"frequency_cm-1": 348, "symmetry": "A (∥ c)", "relative_intensity": 1, "raman_active": true, "kinetic_energy": "S 99%", "motion": "stretches Ga–S symmetrically"}, {"frequency_cm-1": 350, "symmetry": "B", "relative_intensity": null, "raman_active": false, "kinetic_energy": "S 97%", "motion": "stretches Ga–S symmetrically"}, {"frequency_cm-1": 353, "symmetry": "E2", "relative_intensity": null, "raman_active": true, "kinetic_energy": "S 73%, Ga 25%", "motion": "stretches Ga–S antisymmetrically"}, {"frequency_cm-1": 383, "symmetry": "A (∥ c)", "relative_intensity": 18, "raman_active": true, "kinetic_energy": "S 79%, Ga 21%", "motion": "stretches Ga–S antisymmetrically"}, {"frequency_cm-1": 383, "symmetry": "B", "relative_intensity": null, "raman_active": false, "kinetic_energy": "S 78%, Ga 22%", "motion": "stretches Ga–S antisymmetrically"}]}, "ground_state": {"method": "r²SCAN", "program": "our DFT code", "energy_above_hull_meV_per_atom": 0, "magnetic_order_without_4f_moments": "antiferromagnetic"}, "notes_on_the_results": {"notes": ["The field's k-mesh was a little too coarse. So HSE06's response is corrected by half of the change that PBEsol+U shows from that mesh to a converged one, since HSE06's electronic permittivity changed by about that share in our tests. Uncorrected, the mean electronic permittivity is 6.39. In our tests HSE06's electronic permittivity was 5% below the measured one in MnO, and 7 to 25% below PBEsol+U's in four oxides.", "The Born charges, as means over directions and each element's atoms, are 4.14 for Sm, 2.29 for Mn, 2.64 for Ga and −2.48 for S. A line's dipole needn't follow from the mean Born charges, since their principal values run from 3.42 to 5.12 for Sm, from 1.95 to 2.97 for Mn and from −3.04 to −1.90 for S.", "The remaining notes are on the crystal's structure and ground state.", "Without a U, the gap in r²SCAN of a compound with moments on an open d shell can be several times too narrow."]}, "run_times": {"this_property": ["Our DFT code, r²SCAN finite-difference Γ-point phonons with their ground state (24 atoms, 45 k-points, spin-polarised): 22 min on 16 vCPUs (AMD EPYC).", "Our DFT code, r²SCAN single point with Berry-phase polarisation, 25 runs (24 atoms, 45 k-points, spin-polarised): 18 to 46 s each on 16 vCPUs (AMD EPYC), summing to 14 min.", "Our DFT code, HSE06 single point (24 atoms, 12 k-points, spin-polarised): 4.3 min on 16 vCPUs (AMD EPYC).", "Our DFT code, HSE06 DFPT permittivity and Born charges with their ground state (24 atoms, 12 k-points, spin-polarised): 19 min on 32 vCPUs (AMD EPYC).", "Our DFT code, PBEsol+U single point (24 atoms, 36 k-points, spin-polarised): 62 s on 4 vCPUs (AMD EPYC).", "Our DFT code, PBEsol+U single point (24 atoms, 96 k-points, spin-polarised): 33 s on 16 vCPUs (AMD EPYC).", "Our DFT code, PBEsol+U single point with band energies, 3 runs (24 atoms, 96 k-points, spin-polarised): from 69 s (bands at 51 k-points) to 1.7 min (bands at 97 k-points) on 16 vCPUs (AMD EPYC), summing to 4.0 min.", "Our DFT code, PBEsol+U DFPT permittivity and Born charges with their ground state (24 atoms, 12 k-points, spin-polarised): 90 s on 16 vCPUs (AMD EPYC).", "Our DFT code, PBEsol+U DFPT permittivity and Born charges with their ground state (24 atoms, 45 k-points, 288-point k-mesh for the field's response in a reduced basis, spin-polarised): 5.9 min on 32 vCPUs (Intel Xeon).", "Together these used 26 vCPU-hours."]}}